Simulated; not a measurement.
{"formula": "Fe2O3", "space_group": "Cmcm", "property": "relaxed structure and formation energy", "method": {"name": "r²SCAN+U (U = 2.5 eV on Fe)", "program": "dft", "known_error": "On oxides and halides with a U in our tests, it missed measured formation enthalpies by 0.03 eV per atom and volumes by 1% on average. Its competing phases and elements may have used one too. Put on one zero, their energies agreed within 0.13 meV per atom in nine of ten, but about one magnetic run in fifty ended in another state."}, "notes": ["A learned potential took the relaxation's first steps, and DFT finished it. No distortion of lower symmetry was looked for, except any that an order of spins or orbitals brings, so the crystal may be unstable against one.", "The hull is built from a list of measured and predicted phases of these elements, in the same method. Most of those were relaxed by a learned potential and then loosely by DFT, which in a few left the potential's cell as it was.", "The energies of the metals with a U, and of O₂, F₂ and Cl₂, each have a shift that is fitted to measured formation enthalpies.", "A label such as Fe1 counts that element's sites, in the structure's order.", "The formation energy is relative to Fe's fitted energy and O₂'s fitted energy.", "In our tests on oxides, the gap in r²SCAN with a U missed measured ones by 0.5 eV on average, and was about as often too wide as too narrow.", "r²SCAN+U can choose the wrong magnetic order, or give one to a crystal that really has none."], "caution": "Some of these results are doubtful; see the notes after them.", "values": {"formation_energy_eV_per_atom": -1.527, "energy_above_hull_meV_per_atom": 176, "band_gap_eV": 1.56, "gap_is_direct": false, "least_direct_gap_eV": 1.89, "density_g_per_cm3": 5.55, "volume_Å3_per_atom": 9.56, "magnetic_order": "ferrimagnetic", "kind_of_order_is_decided_in_this_method": true, "net_moment_μB_per_formula_unit": 0.0, "dimensions_of_bonding": 3, "is_polar": false, "nearest_neighbours_Å": {"Fe–O": 2.0}, "neighbours": {"Fe1": "6 O (4 at 2.00 and 2 at 2.05 Å) [FeO₆ octahedron, angles 86 to 94°]", "Fe2": "8 O (2 at 2.00, 4 at 2.14 and 2 at 2.59 Å)", "O1": "4 Fe (2 at 2.00 and 2 at 2.05 Å)", "O2": "5 Fe (2 at 2.00, 2 at 2.14 and 1 at 2.59 Å)"}, "shortest_distances_of_other_pairs_Å": {"Fe–Fe": 2.82}, "lowest_mixture_of_other_formulas": [{"formula": "Fe5O8", "space_group": "P4_332", "share_of_atoms": 0.65, "formation_energy_eV_per_atom": -1.562, "structure_is_from": "the Materials Project"}, {"formula": "Fe3O4", "space_group": "Imma", "share_of_atoms": 0.35, "formation_energy_eV_per_atom": -1.65, "structure_is_from": "the Materials Project"}], "energy_above_that_mixture_meV_per_atom": 66}, "measured": ["Measured on Fe2O3 (α): band gap 2.1 eV (approximate, n-type).", "Measured on Fe2O3 (α): band gap 2.2 eV (n-type).", "Measured on Fe2O3 (phase not stated): band gap 2.2 eV (bulk).", "Measured on Fe2O3 (α, R-3c): density 5.24 g/cm³ (mineral).", "Measured on Fe2O3 (hematite, R-3c): density 5200 kg/m³, or 5.2 g/cm³ (293 K).", "Measured on Fe2O3 (trigonal, R-3c): formation enthalpy -822.2 kJ/mol (293 K).", "Measured on Fe2O3 (hematite, R-3c): formation enthalpy -196.5 kcal/mol (298 K).", "Measured on Fe2O3 (hematite, R-3c): formation enthalpy -196.5 kcal/mol, or -1.704 eV/atom (298 K).", "Measured on Fe2O3 (γ (maghemite)): saturation moment per atom 0.478 μB.", "Measured on Fe2O3 (γ, spinel with vacant octahedral sites, Fd-3m): saturation moment per atom 0.495 μB (per Fe8/3O4 formula unit).", "Measured on Fe2O3 (corundum, R-3c): smallest direct gap 2.58 eV (photoelectrochemical spectral response).", "Measured on Fe2O3 (R-3c): volume 10.04 Å³/atom (diffraction).", "Measured on Fe2O3 (R-3c): volume 10.06 Å³/atom (diffraction)."], "structure": {"cell": {"a": 2.816, "b": 9.438, "c": 7.19}, "sites": [["Fe", "4a", 0, 0, 0], ["Fe", "4c", 0, 0.2461, 0.25], ["O", "4c", 0, 0.8963, 0.25], ["O", "8f", 0, 0.3616, 0.5761]], "relaxed_in": "r²SCAN+U (U = 2.5 eV on Fe)", "before_relaxation": {"source": "a calculated one from the Materials Project", "space_group": "Cmcm", "cell": {"a": 2.872, "b": 9.527, "c": 7.312}, "sites": [["Fe", "4a", 0, 0, 0], ["Fe", "4c", 0, 0.2489, 0.25], ["O", "4c", 0, 0.8972, 0.25], ["O", "8f", 0, 0.361, 0.5753]]}}, "notes_on_the_results": {"notes": ["In a separate calculation of its elastic constants at 0 K, a strain lowered the structure's energy, so it came out mechanically unstable. These values are for it undistorted.", "The crystal lies 176 meV per atom above another structure of this formula, a measured one (COD 2101167) in space group R-3c. That structure has a formation energy of −1.703 eV per atom and 10.1 Å³ per atom, and is listed with 10 atoms in its primitive cell. On its own mesh of k-points, that structure's gap is 2.5 eV in r²SCAN+U (a full calculation may find another magnetic order, and a gap that differs by about 1 eV).", "Its opposed Fe moments are equal, as in an antiferromagnet, and it counts as ferrimagnetic only because no symmetry relates their sites.", "Occupations of the d shells' natural orbitals, out of 1 for each spin, with U = 2.5 eV on Fe: Fe1, majority 1.00 × 3, 0.99, 0.98 and minority 0.28, 0.26, 0.11, 0.10, 0.09; Fe2, majority 1.00 × 2, 0.99 × 3 and minority 0.27, 0.21, 0.17, 0.12, 0.09.", "The band gap is indirect, from a point near k = (0.29, 1, 0) to the zone-boundary point k = (0, 1, 0). Both edges of the gap belong to the spin of the positive moments. The least direct gap within one spin lies at the zone-boundary point k = (0, 1, 0). Here k is in the reciprocal axes of the conventional cell."]}, "run_times": {"relaxation_and_ground_state": ["r²SCAN+U single point, 14 runs: from 7 s (10 atoms, 180 k-points, light settings) to 16 s (10 atoms, 432 k-points, spin-polarised) on 4 vCPUs (AMD EPYC), summing to 2.5 min.", "r²SCAN+U single point, 4 runs (spin-polarised): from 6 s to 11 s (both of those: 20 atoms, 96 k-points, light settings) on 16 vCPUs, summing to 36 s.", "r²SCAN+U relaxation (10 atoms, 180 k-points, spin-polarised, 6 steps): 9 s on 16 vCPUs (AMD EPYC).", "r²SCAN+U relaxation (10 atoms, 96 k-points, spin-polarised, 7 steps): 10 s on 4 vCPUs (AMD EPYC).", "r²SCAN+U single point with band energies (10 atoms, 432 k-points, bands at 132 k-points, spin-polarised): 9 s on 16 vCPUs (AMD EPYC).", "r²SCAN+U single point with band energies, 2 runs (10 atoms, 432 k-points, spin-polarised): 12 s (bands at 13 k-points) and 16 s (bands at 12 k-points) on 4 vCPUs (AMD EPYC).", "Together these used 27 vCPU-minutes."]}}